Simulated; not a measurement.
{"formula": "Nb4CoNi", "space_group": "I422", "property": "Raman spectrum", "method": {"name": "harmonic modes at Γ, from force constants by perturbation theory in r²SCAN", "program": "The DFT code, with our own scripts for the modes and their symmetries", "known_error": "In our tests on 8 metals, half of 23 measured Raman lines were met within 2.1%, but three were 13 to 15% off."}, "notes": ["The lines' areas aren't calculated.", "The k-points can move a metal's low modes far: in our tests a denser mesh raised one by half in one metal, and made a large imaginary one real in another."], "caution": "Some of these results are doubtful; see the notes after them.", "structure": {"cell": {"a": 6.141, "c": 4.926}, "sites": [["Nb", "8j", 0.1591, 0.6591, 0.25], ["Co", "2a", 0, 0, 0], ["Ni", "2b", 0, 0, 0.5]], "relaxed_in": "r²SCAN", "starting_structure": "a guess, made by putting other elements into another crystal's structure, and relaxing or resizing it with learned potentials"}, "values": {"lines_allowed_by_symmetry": 8, "strongest_line_cm-1": null, "strongest_line_percent_of_area": null, "strongest_line_efficiency_1e-9_per_cm_per_sr": null, "total_efficiency_1e-9_per_cm_per_sr": null, "lines": [{"frequency_cm-1": 139, "symmetry": "E", "kinetic_energy_and_motion": "Nb 90%"}, {"frequency_cm-1": 140, "symmetry": "B1", "kinetic_energy_and_motion": "Nb 100%"}, {"frequency_cm-1": 165, "symmetry": "E", "kinetic_energy_and_motion": "Nb 53%, Co 25%, Ni 21%"}, {"frequency_cm-1": 166, "symmetry": "B1", "kinetic_energy_and_motion": "Nb 100%"}, {"frequency_cm-1": 206, "symmetry": "B2", "kinetic_energy_and_motion": "Nb 100%"}, {"frequency_cm-1": 222, "symmetry": "E", "kinetic_energy_and_motion": "Co 53%, Nb 45%"}, {"frequency_cm-1": 232, "symmetry": "A1", "kinetic_energy_and_motion": "Nb 100%"}, {"frequency_cm-1": 259, "symmetry": "E", "kinetic_energy_and_motion": "Ni 59%, Nb 36%"}], "optical_modes_by_where_symmetry_allows_them": {"Raman": "A1 + 2B1 + B2", "infrared": "3A2", "Raman and infrared": "4E"}}, "ground_state": {"method": "r²SCAN", "program": "dft", "energy_above_hull_meV_per_atom": 0, "magnetic_order": "none"}, "notes_on_the_results": {"notes": ["In r²SCAN the crystal has no gap, so any laser would be in resonance.", "A separate calculation of its harmonic spectrum, by frozen waves, found no imaginary mode at its own wavevectors."]}, "run_times": {"this_property": ["r²SCAN DFPT Γ-point phonons with their ground state (6 atoms, 10×10×10 k-mesh): 4.2 min on 16 vCPUs (AMD EPYC)."]}}